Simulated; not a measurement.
{"formula": "Ag3ClF3", "space_group": "P-1", "property": "electric field gradients and quadrupole couplings", "method": {"name": "r²SCAN", "program": "dft", "known_error": "In our tests on 74 crystals, none a known magnet or with a U, 83 quadrupole couplings lay typically 10% from the measured ones, but small ones can be far off, and in four salts with nearly degenerate d orbitals Fe's Mössbauer splittings were mostly 1.6 to 3 times too large."}, "notes": ["The gradients are for atoms at rest. Vzz is the tensor's principal value of largest size. A coupling is the size of eQVzz/h, for the isotope's tabulated quadrupole moment Q (Stone, IAEA, INDC(NDS)-0833, 2021). A site's number counts its element's sites in the structure's order.", "The gradients are those of the magnetic state, whose order, uneven filling of the orbitals or slight distortion can give a site a gradient or an asymmetry that the structure's symmetry forbids. Where it makes a site's atoms differ, the largest is given. An NQR line leaves out the hyperfine field of that order, which would split it.", "The remaining notes are on the crystal's structure and ground state.", "r²SCAN can choose the wrong magnetic order, or give one to a crystal that really has none."], "caution": "Some of these results are doubtful; see the notes after them.", "structure": {"cell": {"a": 3.506, "b": 6.337, "c": 10.969, "alpha": 84.48, "beta": 90.39, "gamma": 79.08}, "sites": [["Ag", "2i", 0.1447, 0.1942, 0.2702], ["Ag", "2i", 0.1792, 0.2006, 0.8901], ["Ag", "2i", 0.5804, 0.3053, 0.5873], ["Cl", "2i", 0.4298, 0.5149, 0.1955], ["F", "2i", -0.0719, 0.6852, 0.5583], ["F", "2i", 0.2308, 0.0669, 0.0972], ["F", "2i", 0.1818, 1.0649, 0.6824]], "relaxed_in": "r²SCAN", "starting_structure": "a calculated one from the Alexandria database"}, "values": {"sites": {"Ag1": {"Vzz_1e21_V_per_m2": -5.02, "asymmetry": 0.59}, "Ag2": {"Vzz_1e21_V_per_m2": 3.9, "asymmetry": 0.93}, "Ag3": {"Vzz_1e21_V_per_m2": 4.95, "asymmetry": 0.22}, "Cl": {"Vzz_1e21_V_per_m2": 11.9, "asymmetry": 0.3, "Vzz_axis": "towards a neighbouring Ag", "isotope": "35Cl", "quadrupole_coupling_size_MHz": 23.4, "highest_NQR_line_MHz": 11.9}, "F1": {"Vzz_1e21_V_per_m2": 10.3, "asymmetry": 0.59}, "F2": {"Vzz_1e21_V_per_m2": 7.5, "asymmetry": 0.2}, "F3": {"Vzz_1e21_V_per_m2": 7.83, "asymmetry": 0.41}}}, "ground_state": {"method": "r²SCAN", "program": "dft", "energy_above_hull_meV_per_atom": 16, "magnetic_order": "antiferromagnetic"}, "notes_on_the_results": {"notes": ["By Löwdin's projections, Cl's p orbital along the axis of Vzz holds 1.72 electrons, and the two across it 1.89 each on average. These counts move charge from anions to cations, so they compare only between sites with like neighbours, and to about 0.03 electron. In our tests an imbalance of under 0.2 electron followed the gradient poorly.", "Where the asymmetry is near 1, Vzz's sign and axis say little.", "The remaining notes are on the crystal's structure and ground state.", "The crystal's relaxation moved far from the starting structure.", "Without a U, the gap in r²SCAN of a compound with moments on an open d shell can be several times too narrow."]}, "run_times": {"this_property": ["r²SCAN single point with electric field gradients (14 atoms, 180 k-points, spin-polarised): 53 s on 16 vCPUs (AMD EPYC).", "r²SCAN single point (14 atoms, 180 k-points, spin-polarised): 1.9 min on 16 vCPUs (AMD EPYC).", "Together these used 45 vCPU-minutes."]}}